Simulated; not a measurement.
{"formula": "Cu10Te4S13", "space_group": "Cm", "property": "point defect", "of": {"defect": "Sb on Te's site", "site": ["Te", "2a", 0.2112, 0, 0.5283]}, "method": {"name": "DD-RSH-CAM supercell at one k-point, with the atoms held where r²SCAN left them after a search in PBEsol, and corrected for its size", "program": "VASP 6.6.1, with our DFT code for the band gap and the permittivities, and pydefect 0.10.1 for the correction", "known_error": "Seventeen donors' levels were 0.19 eV from measured ones on average, but the six deeper than 0.1 eV were 0.4 off and the worst 1.7."}, "notes": ["Only the nearest neighbours are listed, so longer bonds may be left out.", "The remaining notes are on the crystal's structure and ground state.", "r²SCAN puts Cu's and Ag's filled d levels too high, so such a compound's gap is typically 0.6 to 1.1 eV too narrow, and can close."], "caution": "Some of these results are doubtful; see the notes after them.", "structure": {"cell": {"a": 10.142, "b": 14.619, "c": 8.914, "beta": 124.49}, "sites": [["Cu", "2a", 0, 0, 0], ["Cu", "2a", 0.4311, 0, 0.9897], ["Cu", "4b", 0.0952, 0.3742, 0.7456], ["Cu", "4b", 0.2147, 0.2545, 0.4976], ["Cu", "4b", 0.3305, 0.1098, 0.2265], ["Cu", "4b", 0.3356, 0.3747, 0.2451], ["Te", "2a", 0.2112, 0, 0.5283], ["Te", "2a", 0.6991, 0, 0.4696], ["Te", "4b", 0.4698, 0.2646, 0.9831], ["S", "2a", 0.2286, 0, 0.02], ["S", "2a", 0.7419, 0, 0.7711], ["S", "2a", 0.9631, 0, 0.2229], ["S", "4b", 0.0781, 0.3867, 0.9921], ["S", "4b", 0.1995, 0.2363, 0.7438], ["S", "4b", 0.3419, 0.1263, 0.4807], ["S", "4b", 0.3693, 0.3747, 0.5203], ["S", "4b", 0.453, 0.2401, 0.2453]], "relaxed_in": "r²SCAN", "starting_structure": "a calculated one from the Open Quantum Materials Database"}, "values": {"host_band_gap_eV": 1.48, "stable_charges": [0, -1], "transition_levels": [{"charges": "0/-1", "above_valence_band_eV": 0.52, "below_conduction_band_eV": 0.96}]}, "ground_state": {"method": "r²SCAN", "program": "our DFT code", "energy_above_hull_meV_per_atom": 19, "magnetic_order": "none"}, "notes_on_the_results": {"notes": ["Charges from +1 to −1 were calculated, in a supercell of 54 atoms whose images lie 10.1 Å apart. There, at one mean-value k-point, away from Γ, VASP relaxed eleven defect structures with PBEsol, and then, with r²SCAN, the best at each charge that the defect held. A relaxation stops, often at its first step in the second functional, once it is predicted to gain under 4 meV more in the first or 8 meV in the second, and that gain is counted. One that runs out of steps may have up to 50 meV left. The size correction (after Kumagai and Oba) uses a static permittivity of 12.5 to 13.7 by axis. Of three sites it is on the one that is lowest at a charge of −1, by 0.08 and 0.13 eV in PBEsol. Its other charges were started only there, and on another site its levels may differ.", "VASP then ran DD-RSH-CAM on three of the defect's structures and on the perfect cell, with the atoms held. Those are the states that were stable in r²SCAN or might become so, and the hybrid hasn't tested any other charge. The valence-band top is the perfect cell's highest level, moved by r²SCAN's step from its k-point to the true top, and the gap of 1.5 eV is DD-RSH-CAM's by our DFT code. These values leave out spin–orbit coupling, which narrows the ground state's gap by 0.02 eV. DD-RSH-CAM's share of exact exchange falls from 100% at short range to 8% at long range, which is the inverse of the crystal's electronic permittivity, and is half way between at 0.4 Å. In our tests DD-RSH-CAM gives Cu₂O its measured gap, but makes those of CuCl, CuBr and CuI 0.5 to 0.8 eV too wide.", "As the Fermi level rises through the gap, the defect's charge goes from 0 to −1. (0/−1) lies 0.52 eV above the valence-band top and 0.96 eV below the conduction-band bottom. No positive state was found to be stable in the gap.", "Counting from the valence-band top, the study from r²SCAN's energies, in HSE06's gap of 1.2 eV, has (0/−1) shallow, about 0.067 eV from the valence-band top by a hydrogen-like model.", "At a charge of −1, it has 3 S at 2.46 Å, where Te had 3 S at 2.45 Å. At a charge of 0, with one unpaired electron and 85% of the atoms' spin on one Cu, it has 3 S at 2.47 Å, where Te had 3 S at 2.45 Å.", "At a charge of 0, DD-RSH-CAM leaves a force of 1.0 eV/Å, net of any in the perfect cell, on an atom, so that state might gain up to some tenths of an eV by relaxing."]}, "run_times": {"this_property": ["Our DFT code, r²SCAN DFPT permittivity and Born charges with their ground state (27 atoms, 45 k-points, 135-point k-mesh for the density and further k-points of its own for the field's response): 7.8 min on 16 vCPUs (AMD EPYC).", "Our DFT code, RPA@r²SCAN dielectric matrix at one q-point with its ground state (27 atoms, 1 k-point, 2,272 empty bands, 100 eV screening cutoff): 2.4 min on 16 vCPUs (Intel Xeon).", "Our DFT code, DD-RSH-CAM single point (27 atoms, 3×3×3 k-mesh): 7.6 min on 32 vCPUs (Intel Xeon).", "Our DFT code, DD-RSH-CAM's screened stand-in single point with band energies (27 atoms, 3×3×3 k-mesh, bands at 5 k-points): 7.3 min on 32 vCPUs (Intel Xeon).", "Our DFT code, HSE06 single point with band energies (27 atoms, 3×3×3 k-mesh, bands at 5 k-points): 6.3 min on 32 vCPUs (AMD EPYC).", "Our DFT code, r²SCAN single point with band energies (27 atoms, 32 k-points, bands at 4 k-points): 13 s on 16 vCPUs (AMD EPYC).", "Our DFT code, r²SCAN DFPT Γ-point phonons, permittivity and Born charges with their ground state (27 atoms, 45 k-points, 135-point k-mesh for the density and further k-points of its own for the field's response): 14 min on 16 vCPUs (AMD EPYC).", "pydefect, finite-size charge corrections, 12 runs: 2 to 3 s each on 4 vCPUs (AMD EPYC), summing to 27 s.", "Its runs, timed or not, include those on the perfect crystal, and the semilocal search for the defect's structures."]}}